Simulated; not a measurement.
{"formula": "Zn(H2PO2)2", "space_group": "Pmma", "property": "phonon spectrum", "method": {"name": "harmonic phonons by finite displacements in r²SCAN+rVV10", "program": "The DFT code for the forces and phonopy 4.13 for the interpolation, with our own scripts for the force constants and sums", "known_error": "In our tests of r²SCAN on insulators without moments, the highest optical frequency at Γ, without any longitudinal shift, was typically 1.3% from the measured one (91 crystals) and the entropy at 298 K 1.2% (62), with nine in ten within about 6 and 4%, but one soft polar mode was 30% too low."}, "notes": ["The force constants are from frozen waves at 8 distinct wavevectors, on a superlattice that is at least 10 Å across.", "The LO–TO splitting is from Born charges and ε∞ found by perturbation theory with r²SCAN.", "The optical frequencies at Γ are without the shift of the longitudinal modes.", "The sums over the modes are given whether or not the crystal survives to each temperature, and leave out anharmonicity and thermal expansion.", "An instability between the calculated wavevectors could be missed, as could a weak one to a uniform strain.", "The Debye temperature is that of a Debye spectrum with the same mean frequency, and can lie far from the usual one, which rests on the sound waves.", "The dispersion's lines are in the reciprocal axes of the conventional cell, and run from Γ up to the wave that doubles the primitive cell. A point with * is interpolated, which is least sure for the lowest branches, and can make a real mode imaginary. At ζ = 0 the longitudinal modes have their shift for that direction.", "Wavevectors q are in the reciprocal axes of the conventional cell.", "The remaining notes are on the crystal's structure and ground state.", "The gap in r²SCAN+rVV10 is typically 20 to 30% too narrow, by our tests."], "caution": "Some of these results are doubtful; see the notes after them.", "structure": {"cell": {"a": 6.372, "b": 5.358, "c": 7.234}, "sites": [["Zn", "2a", 0, 0, 0], ["H", "4j", 0.0736, 0.5, 0.2624], ["H", "4k", 0.25, 0.2074, 0.5], ["P", "2e", 0.25, 0, 0.6196], ["P", "2f", 0.25, 0.5, 0.1456], ["O", "4i", 0.0461, 0, 0.7271], ["O", "4k", 0.25, 0.2612, 0.0318]], "relaxed_in": "r²SCAN+rVV10", "starting_structure": "a calculated one from the Materials Project"}, "values": {"has_imaginary_modes": null, "highest_frequency_cm-1": 2459, "optical_frequencies_at_gamma_cm-1": [65, 100, 102, 104, 124, 130, 134, 135, 153, 160, 162, 164, 165, 170, 174, 193, 215, 224, 225, 235, 241, 247, 262, 319, 326, 372, 373, 463, 464, 490, 499, 786, 789, 809, 824, 908, 908, 918, 920, 1028, 1033, 1038, 1042, 1062, 1067, 1072, 1073, 1098, 1115, 1124, 1127, 1138, 1139, 1154, 1165, 2424, 2427, 2429, 2432, 2446, 2449, 2456, 2457], "highest_longitudinal_frequency_at_gamma_cm-1": 2459, "frequencies_at_zone_boundary_cm-1": {"q = (0, 0, 1/2)": [20, 51, 57, 70, 107, 109, 118, 121, 132, 134, 136, 139, 141, 154, 156, 169, 172, 173, 185, 219, 224, 232, 233, 240, 261, 267, 319, 334, 361, 375, 463, 469, 504, 518, 786, 789, 812, 820, 907, 909, 918, 921, 1033, 1038, 1043, 1045, 1068, 1071, 1072, 1080, 1098, 1115, 1127, 1131, 1145, 1148, 1156, 1163, 2424, 2427, 2429, 2439, 2448, 2450, 2456, 2458], "q = (0, 1/2, 1/2)": [37, 57, 77, 82, 96, 109, 114, 118, 123, 128, 136, 152, 161, 163, 168, 171, 186, 201, 202, 220, 226, 241, 256, 260, 269, 282, 310, 333, 361, 386, 449, 463, 487, 502, 790, 797, 811, 820, 910, 910, 917, 920, 1029, 1032, 1033, 1039, 1050, 1054, 1068, 1072, 1121, 1121, 1128, 1129, 1133, 1156, 1161, 1199, 2424, 2428, 2433, 2436, 2447, 2448, 2455, 2457], "q = (0, 1/2, 0)": [40, 44, 48, 64, 86, 109, 109, 121, 125, 133, 156, 163, 166, 167, 170, 177, 183, 194, 209, 226, 227, 228, 243, 257, 268, 280, 308, 326, 372, 380, 449, 463, 489, 497, 791, 802, 808, 823, 910, 911, 917, 920, 1028, 1034, 1035, 1039, 1053, 1054, 1066, 1073, 1120, 1125, 1128, 1129, 1133, 1153, 1164, 1207, 2425, 2429, 2434, 2435, 2446, 2449, 2455, 2456], "q = (1/2, 0, 0)": [55, 55, 74, 74, 104, 104, 112, 112, 113, 113, 144, 144, 158, 158, 164, 164, 192, 192, 196, 196, 214, 214, 263, 263, 279, 279, 321, 321, 366, 366, 462, 462, 494, 494, 787, 787, 824, 824, 908, 908, 919, 919, 1034, 1034, 1035, 1035, 1063, 1063, 1077, 1077, 1106, 1106, 1124, 1124, 1136, 1136, 1187, 1187, 2425, 2425, 2430, 2430, 2448, 2448, 2458, 2458], "q = (1/2, 1/2, 1/2)": [61, 61, 65, 65, 94, 94, 123, 123, 128, 128, 150, 150, 159, 159, 170, 170, 196, 196, 212, 212, 220, 220, 273, 273, 280, 280, 315, 315, 377, 377, 453, 453, 491, 491, 792, 792, 818, 818, 910, 910, 918, 918, 1030, 1030, 1039, 1039, 1049, 1049, 1071, 1071, 1122, 1122, 1130, 1130, 1132, 1132, 1190, 1190, 2428, 2428, 2431, 2431, 2448, 2448, 2456, 2456], "q = (1/2, 0, 1/2)": [61, 61, 69, 69, 90, 90, 111, 111, 134, 134, 148, 148, 151, 151, 156, 156, 193, 193, 200, 200, 212, 212, 247, 247, 279, 279, 316, 316, 375, 375, 464, 464, 497, 497, 787, 787, 822, 822, 908, 908, 919, 919, 1035, 1035, 1049, 1049, 1053, 1053, 1078, 1078, 1106, 1106, 1126, 1126, 1133, 1133, 1182, 1182, 2425, 2425, 2431, 2431, 2448, 2448, 2458, 2458], "q = (1/2, 1/2, 0)": [68, 68, 88, 88, 96, 96, 117, 117, 122, 122, 147, 147, 153, 153, 174, 174, 193, 193, 217, 217, 228, 228, 275, 275, 278, 278, 319, 319, 364, 364, 453, 453, 491, 491, 793, 793, 820, 820, 911, 911, 918, 918, 1030, 1030, 1038, 1038, 1050, 1050, 1071, 1071, 1118, 1118, 1129, 1129, 1136, 1136, 1194, 1194, 2429, 2429, 2431, 2431, 2447, 2447, 2456, 2456]}, "dispersion_cm-1": {"(ζ, 0, 0)": {"ζ = 0": [0, 0, 0, 65, 102, 103, 104, 124, 133, 134, 135, 153, 160, 164, 165, 170, 174, 178, 193, 215, 224, 225, 235, 241, 247, 312, 319, 327, 372, 373, 463, 464, 490, 499, 786, 789, 824, 824, 908, 908, 918, 920, 1028, 1033, 1038, 1042, 1062, 1072, 1073, 1078, 1098, 1115, 1124, 1127, 1138, 1139, 1165, 1200, 2424, 2427, 2429, 2432, 2446, 2449, 2457, 2459], "ζ = 1/4*": [26, 41, 64, 78, 85, 94, 102, 117, 131, 139, 141, 146, 156, 160, 170, 173, 174, 177, 194, 212, 213, 227, 244, 252, 257, 308, 315, 325, 369, 369, 463, 463, 491, 497, 786, 789, 824, 824, 908, 908, 918, 920, 1030, 1034, 1037, 1039, 1061, 1069, 1075, 1078, 1100, 1112, 1124, 1126, 1137, 1138, 1173, 1197, 2424, 2426, 2429, 2432, 2446, 2449, 2458, 2459], "ζ = 1/2": [55, 55, 74, 74, 104, 104, 112, 112, 113, 113, 144, 144, 158, 158, 164, 164, 192, 192, 196, 196, 214, 214, 263, 263, 279, 279, 321, 321, 366, 366, 462, 462, 494, 494, 787, 787, 824, 824, 908, 908, 919, 919, 1034, 1034, 1035, 1035, 1063, 1063, 1077, 1077, 1106, 1106, 1124, 1124, 1136, 1136, 1187, 1187, 2425, 2425, 2430, 2430, 2448, 2448, 2458, 2458]}, "(0, ζ, 0)": {"ζ = 0": [0, 0, 0, 65, 100, 104, 106, 124, 130, 134, 135, 153, 160, 162, 164, 166, 170, 174, 215, 215, 224, 225, 241, 247, 262, 274, 319, 327, 372, 373, 463, 464, 490, 499, 786, 800, 809, 824, 908, 908, 918, 920, 1028, 1033, 1042, 1042, 1062, 1067, 1072, 1073, 1098, 1124, 1127, 1138, 1139, 1154, 1165, 1183, 2424, 2429, 2432, 2434, 2446, 2449, 2456, 2457], "ζ = 1/4*": [21, 27, 63, 73, 81, 101, 116, 123, 124, 133, 153, 157, 159, 166, 170, 170, 180, 183, 209, 217, 225, 235, 240, 242, 265, 279, 314, 326, 372, 376, 457, 463, 489, 498, 788, 801, 809, 823, 909, 909, 918, 920, 1028, 1031, 1039, 1043, 1058, 1060, 1066, 1073, 1114, 1122, 1126, 1132, 1136, 1154, 1164, 1197, 2424, 2429, 2433, 2435, 2446, 2449, 2456, 2457], "ζ = 1/2": [40, 44, 48, 64, 86, 109, 109, 121, 125, 133, 156, 163, 166, 167, 170, 177, 183, 194, 209, 226, 227, 228, 243, 257, 268, 280, 308, 326, 372, 380, 449, 463, 489, 497, 791, 802, 808, 823, 910, 911, 917, 920, 1028, 1034, 1035, 1039, 1053, 1054, 1066, 1073, 1120, 1125, 1128, 1129, 1133, 1153, 1164, 1207, 2425, 2429, 2434, 2435, 2446, 2449, 2455, 2456]}, "(0, 0, ζ)": {"ζ = 0": [0, 0, 0, 65, 100, 102, 104, 124, 130, 134, 135, 153, 160, 162, 164, 165, 170, 177, 193, 215, 224, 231, 235, 241, 247, 262, 319, 335, 372, 373, 463, 470, 499, 521, 786, 789, 809, 824, 908, 908, 918, 920, 1028, 1033, 1038, 1058, 1067, 1072, 1073, 1079, 1098, 1115, 1124, 1138, 1139, 1150, 1154, 1165, 2424, 2427, 2429, 2439, 2446, 2452, 2456, 2457], "ζ = 1/4*": [13, 35, 40, 68, 100, 110, 111, 123, 125, 133, 137, 149, 153, 153, 161, 168, 172, 175, 188, 217, 224, 231, 234, 244, 251, 265, 319, 334, 366, 375, 463, 470, 501, 519, 786, 789, 810, 822, 908, 908, 918, 921, 1033, 1033, 1038, 1054, 1068, 1072, 1073, 1080, 1098, 1115, 1125, 1134, 1143, 1149, 1155, 1164, 2424, 2427, 2429, 2439, 2447, 2451, 2456, 2458], "ζ = 1/2": [20, 51, 57, 70, 107, 109, 118, 121, 132, 134, 136, 139, 141, 154, 156, 169, 172, 173, 185, 219, 224, 232, 233, 240, 261, 267, 319, 334, 361, 375, 463, 469, 504, 518, 786, 789, 812, 820, 907, 909, 918, 921, 1033, 1038, 1043, 1045, 1068, 1071, 1072, 1080, 1098, 1115, 1127, 1131, 1145, 1148, 1156, 1163, 2424, 2427, 2429, 2439, 2448, 2450, 2456, 2458]}}, "density_of_states": {"bin_width_cm-1": 200, "percent_of_modes": [28, 18, 6, 3, 9, 24, 0, 0, 0, 0, 0, 0, 12]}, "mean_frequency_cm-1": 779, "mean_frequency_by_element_cm-1": {"Zn": 171, "H": 1382, "P": 494, "O": 469}, "debye_temperature_of_the_mean_frequency_K": 1494, "widest_gap_cm-1": 1217, "branch_groups": [{"branches": 28, "range_cm-1": [0, 335], "kinetic_energy_percent": {"O": 47, "P": 26, "Zn": 20}}, {"branches": 2, "range_cm-1": [361, 386], "kinetic_energy_percent": {"O": 70, "Zn": 16}}, {"branches": 2, "range_cm-1": [449, 470], "kinetic_energy_percent": {"O": 71, "P": 25}}, {"branches": 2, "range_cm-1": [487, 521], "kinetic_energy_percent": {"O": 86, "P": 12}}, {"branches": 4, "range_cm-1": [786, 824], "kinetic_energy_percent": {"H": 64, "P": 21, "O": 14}}, {"branches": 4, "range_cm-1": [907, 921], "kinetic_energy_percent": {"H": 96}}, {"branches": 8, "range_cm-1": [1028, 1080], "kinetic_energy_percent": {"H": 46, "O": 40, "P": 13}}, {"branches": 8, "range_cm-1": [1098, 1207], "kinetic_energy_percent": {"H": 48, "O": 30, "P": 22}}, {"branches": 4, "range_cm-1": [2424, 2439], "kinetic_energy_percent": {"H": 97}}, {"branches": 4, "range_cm-1": [2446, 2459], "kinetic_energy_percent": {"H": 97}}], "zero_point_energy_meV_per_atom": 144.8, "vibrational_free_energy_meV_per_atom": {"50 K": 145, "100 K": 143, "200 K": 135, "298 K": 121, "600 K": 54, "1000 K": -79}, "vibrational_entropy_J_per_K_mol_atoms": {"50 K": 1.5, "100 K": 4.8, "200 K": 10.9, "298 K": 15.6, "600 K": 26.7, "1000 K": 36.9}, "isochoric_heat_capacity_J_per_K_mol_atoms": {"50 K": 3.0, "100 K": 6.7, "200 K": 10.6, "298 K": 13.2, "600 K": 18.4, "1000 K": 21.5}, "isochoric_specific_heat_at_298_K_J_per_g_K": 0.744, "mean_on_site_force_constant_N_per_m": {"Zn": 149, "H": 149, "P": 898, "O": 342}, "rms_displacement_along_one_axis_at_298_K_Å": null, "rms_displacement_along_one_axis_at_0_K_Å": null, "rms_displacement_by_axis_at_298_K_Å": null}, "ground_state": {"method": "r²SCAN+rVV10", "program": "dft", "energy_above_hull_meV_per_atom": 47, "magnetic_order": "none"}, "notes_on_the_results": {"notes": ["The zone's boundary is listed only where a wave doubles the cell. The softest mode there has 40% of its kinetic energy on Zn, 39% on O and 19% on P, and moves the atoms mostly along b.", "A mode at Γ or on the zone's boundary is too soft, beside the calculation's noise, to be sure of its frequency or that it's real, so the displacements are unsettled and may be far off, and the sums at 50 to 200 K are less sure than the rest."]}, "run_times": {"this_property": ["r²SCAN+rVV10 single point (22 atoms, 64 k-points): 18 s on 4 vCPUs (AMD EPYC).", "r²SCAN+rVV10 single point, 97 runs: from 5 s (22 atoms, 64 k-points) to 25 s (44 atoms, 32 k-points) on 16 vCPUs, summing to 20 min.", "r²SCAN DFPT permittivity and Born charges with their ground state (22 atoms, 48 k-points, further k-points of its own for the field's response): 16 s on 16 vCPUs (AMD EPYC).", "phonopy, phonon spectrum and thermal properties from given force constants (22 atoms): 4 s on 4 vCPUs (AMD EPYC).", "phonopy, phonon density of states from given force constants (22 atoms): 2 s on 4 vCPUs (AMD EPYC).", "phonopy, phonon dispersion from given force constants (22 atoms): 2 s on 4 vCPUs (AMD EPYC).", "Together these used 5.4 vCPU-hours."]}}